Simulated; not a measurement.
{"formula": "MgRh4", "space_group": "I4/m", "property": "Bader charges", "method": {"name": "r²SCAN, with Bader's analysis of the density", "program": "our DFT code", "known_error": "In our tests on over 100 crystals, our DFT code's and VASP's mean charges of an element differed by 0.01 e in the median, and by about 0.3 e at most, in perchlorates, where our DFT code's match a calculation with all the electrons."}, "notes": ["A Bader charge is not an oxidation state: in a salt it's usually smaller, and in an alloy it also counts how the atoms share the space.", "Our own script averages the atoms' charges, and gives any maximum of the density on a bond between two like atoms of a non-metal or metalloid to those atoms.", "Electrons between the atoms, as in an electride, count as an atom's unless the density has a maximum there."], "values": {"mean_charges_e": {"Mg": 1.6, "Rh": -0.4}, "mean_basin_volumes_Å3": {"Mg": 4.9, "Rh": 16.4}}, "structure": {"cell": {"a": 6.07, "c": 3.832}, "sites": [["Mg", "2a", 0, 0, 0], ["Rh", "8h", 0.1933, 0.4003, 0]], "relaxed_in": "r²SCAN", "starting_structure": "a calculated one from the Alexandria database"}, "ground_state": {"method": "r²SCAN", "program": "our DFT code", "energy_above_hull_meV_per_atom": 50, "magnetic_order": "none"}, "run_times": {"this_property": ["Our DFT code, r²SCAN single point with Bader charges (5 atoms, 1,215 k-points): 16 s on 4 vCPUs (AMD EPYC)."]}}